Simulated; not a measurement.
{"formula": "As4S3", "space_group": "Pnma", "property": "relaxed structure and ground state", "method": {"name": "AM05", "program": "VASP 6.6.1", "in_general": "The crystal is relaxed with density functional theory in VASP, a plane-wave PAW code, using AM05, a GGA functional, with spin. DFT starts from a learned potential's guess (PET-MAD or PET-OMat) where that lies near the starting structure, and from the starting structure too where the guess goes far. A few collinear magnetic orders are tried wherever a moment survives, and the relaxation keeps the starting symmetry unless such an order lowers it. All this is at 0 K, for perfectly ordered crystals, without zero-point energy, spin–orbit coupling, a Hubbard U or long-range dispersion forces. VASP gives the energies, forces and stresses, and our own optimiser moves the atoms and the cell, with the stress corrected for the finite cutoff.", "caveats": ["Another known form has the same space group, so a measurement may be of that."]}, "caution": "Some of these results are doubtful; see the notes after them.", "values": {"volume_Å3_per_atom": 65.03, "density_g_per_cm3": 1.44, "band_gap_eV": 2.78, "least_direct_gap_eV": 2.78, "magnetic_order": "none"}, "structure": {"cell": {"a": 9.991, "b": 12.57, "c": 14.498}, "sites": [["As", "4c", 0.0141, 0.25, 0.1223], ["As", "4c", 0.1865, 0.25, 0.4702], ["As", "8d", 0.1403, 0.6507, 0.7746], ["S", "4c", 0.4031, 0.25, 0.509], ["S", "8d", 0.1912, 0.1159, 0.3685]], "relaxed_in": "AM05", "starting_structure": "a measured one from the Crystallography Open Database", "before_relaxation": {"space_group": "Pnma", "cell": {"a": 9.12, "b": 7.99, "c": 10.1}, "sites": [["As", "4c", 0.0188, 0.25, 0.0697], ["As", "4c", 0.1575, 0.25, 0.5587], ["As", "8d", 0.1466, 0.5966, 0.7838], ["S", "4c", 0.3921, 0.25, 0.617], ["S", "8d", 0.1674, 0.0402, 0.4149]]}}, "measured": ["The calculation began from the structure of COD 9012835 (Journal of the Chemical Society A: Inorganic, Physical, Theoretical, page 1800, 1970)."], "notes_on_the_results": {"notes": ["Relaxed As₄S₃: space group Pnma, 28 atoms in the primitive cell, 65.03 Å³ per atom, 1.44 g/cm³", "Neighbours: As1 has 1 S at 2.20 Å and 2 As at 2.48 Å. As2 has 3 S at 2.24 Å [AsS₃ trigonal pyramid]. As3 has 1 S at 2.21 Å and 2 As at 2.48 and 2.50 Å. S1 has 2 As at 2.20 and 2.24 Å (106° apart). S2 has 2 As at 2.21 and 2.24 Å (106° apart).", "The strongest bonds, judged by their lengths, form separate As₄S₃ groups, and the shortest contact between those is As–S at 3.93 Å.", "DFT ends in this structure from the starting structure.", "Elemental S couldn't be calculated in AM05, so there is no formation energy.", "Magnetism: no moments survive from a start with parallel spins.", "Band gap (AM05): 2.78 eV, direct, at Γ."], "on_the_method": {"caveats": ["Its layers, chains or molecules are all but unbound in this functional, so its volume probably depends on where the relaxation stopped."]}}, "run_times": {"this_calculation": ["VASP, AM05 single point, 2 runs (28 atoms, 8 k-points, spin-polarised, light settings): 2.3 to 2.5 min each on 32 vCPUs.", "The learned potential PET-OMat, finite-difference Hessian to precondition DFT's relaxation, 9 runs (28 atoms): 9 to 13 s each on 4 vCPUs, summing to 1.7 min.", "VASP, AM05 relaxation, 9 runs (28 atoms): from 3.6 min (2 k-points, 2 steps) to 3.7 h (4 k-points, 14 steps) on 32 vCPUs, summing to 15 h.", "VASP, AM05 relaxation, with its SCF unconverged (28 atoms, 2 k-points): 2.6 h on 32 vCPUs (AMD EPYC).", "VASP, check of an input that wasn't run, unfinished: 1 s on 32 vCPUs (Intel Xeon).", "VASP, AM05 single point with band energies (28 atoms, 8 k-points, bands at 41 k-points): 37 min on 32 vCPUs (Intel Xeon).", "Together these used 581 vCPU-hours."]}}